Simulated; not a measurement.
{"formula": "MnSnVF6", "space_group": "P-31c", "property": "Mössbauer parameters", "of": {"nucleus": "119Sn"}, "method": {"name": "r²SCAN", "program": "dft", "known_error": "In our tests its isomer shifts missed 27 measured ones by 0.12 mm/s on average, and its splittings were typically a quarter off, and too large for tin(II)."}, "notes": ["Those differ slightly, which adds to the error of any difference between the runs, and can by itself fail a check.", "The parameters are for atoms at rest. Velocities are for the γ ray of 23.87 keV. They are calculated without the U, on the structure and in the magnetic order that r²SCAN+U gave. The splitting has the sign of eQVzz, for the excited level's tabulated quadrupole moment Q of −132 mb (Stone, IAEA, INDC(NDS)-0833, 2021).", "The hyperfine field rests on the calculated magnetic order, leaves out its orbital and dipolar parts, and isn't given as a value. At Sb in Pd₂MnSb it was 15% too large (Phys. Rev. C 13, OSTI 7362589).", "The isomer shift is against CaSnO₃ or SnO₂, from the density at the nucleus by a straight line that is fitted to the measured shifts of 27 sites. How well it ranks similar crystals hasn't been tested.", "Spin–orbit coupling is left out, which can move the gradients at and beside Sn. In our tests it moved some heavy elements' by next to nothing, and Bi's in Bi₂Se₃ by over half.", "The gradients are those of the magnetic state, whose order, uneven filling of the orbitals or slight distortion can give a site a gradient or an asymmetry that the structure's symmetry forbids.", "The remaining notes are on the crystal's structure and ground state.", "In our tests on five chlorides and bromides, the gap in r²SCAN with a U was up to 1.5 eV too narrow. We have tested no fluoride, whose gap may be several eV too narrow.", "r²SCAN+U can choose the wrong magnetic order, or give one to a crystal that really has none."], "caution": "The crystal's structure or ground state is in some doubt; see the notes after the results.", "values": {"sites": {"Sn": {"isomer_shift_mm_per_s": 4.59, "quadrupole_splitting_mm_per_s": 0.09, "Vzz_1e21_V_per_m2": -1.06, "asymmetry": 0, "Vzz_axis": "along c", "contact_hyperfine_field_T": null}}}, "structure": {"cell": {"a": 5.51, "c": 10.173}, "sites": [["Mn", "2c", "1/3", "2/3", 0.25], ["Sn", "2b", 0, 0, 0], ["V", "2d", "2/3", "1/3", 0.25], ["F", "12i", 0.0049, 0.3569, 0.6395]], "relaxed_in": "r²SCAN+U (U = 1.7 eV on Mn and 1 eV on V)", "starting_structure": "a calculated one from the Alexandria database"}, "ground_state": {"method": "r²SCAN+U", "program": "dft", "energy_above_hull_meV_per_atom": 83, "magnetic_order": "ferrimagnetic", "kind_of_order_is_decided_in_this_method": false}, "notes_on_the_results": {"notes": ["At Sn the calculation gives a contact hyperfine field of +4.6 T, counted as positive along the crystal's net spin moment.", "By Löwdin's projections, Sn's valence shell holds 1.94 s and 0.86 p electrons, of which the p orbital along the axis of Vzz holds 0.30 electrons, and the two across it 0.28 each on average. These counts move charge from anions to cations, so they compare only between sites with like neighbours, and to about 0.03 electron. In our tests an imbalance of under 0.2 electron followed the gradient poorly. In a few test crystals an s electron was worth about +3.6 mm/s of shift, and a p electron −0.4.", "The remaining notes are on the crystal's structure and ground state.", "The magnetic order is undecided, since the lowest states are too close to rank with confidence.", "The gap depends on the order: in r²SCAN+U and on the same k-points, another state, with opposed spins and no net moment, has a gap that is 0.11 eV wider."]}, "run_times": {"this_property": ["r²SCAN single point (18 atoms, 48 k-points, spin-polarised): 14 s on 4 vCPUs (AMD EPYC).", "r²SCAN single point (18 atoms, 196 k-points, spin-polarised): 9 s on 16 vCPUs (AMD EPYC).", "r²SCAN single point with electric field gradients (18 atoms, 196 k-points, spin-polarised): 22 s on 16 vCPUs (AMD EPYC).", "r²SCAN single point (18 atoms, 196 k-points, spin-polarised): 30 s on 16 vCPUs (AMD EPYC).", "Together these used 17 vCPU-minutes."]}}